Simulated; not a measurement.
{"formula": "SnAs2O4", "space_group": "P2_1/c", "property": "Mössbauer parameters", "of": {"nucleus": "119Sn"}, "method": {"name": "r²SCAN", "program": "dft", "known_error": "In our tests its isomer shifts missed 27 measured ones by 0.12 mm/s on average, and its splittings were typically a quarter off, and too large for tin(II)."}, "notes": ["The parameters are for atoms at rest. Velocities are for the γ ray of 23.87 keV. The splitting has the sign of eQVzz, for the excited level's tabulated quadrupole moment Q of −132 mb (Stone, IAEA, INDC(NDS)-0833, 2021).", "The isomer shift is against CaSnO₃ or SnO₂, from the density at the nucleus by a straight line that is fitted to the measured shifts of 27 sites. How well it ranks similar crystals hasn't been tested.", "Spin–orbit coupling is left out, which can move the gradients at and beside Sn. In our tests it moved some heavy elements' by next to nothing, and Bi's in Bi₂Se₃ by over half.", "The remaining notes are on the crystal's structure and ground state.", "The gap in r²SCAN is typically 20 to 30% too narrow, by our tests."], "structure": {"cell": {"a": 7.123, "b": 11.925, "c": 6.046, "beta": 112.58}, "sites": [["Sn", "4e", 0.0084, 0.1614, 0.0778], ["As", "4e", 0.2905, 0.0875, 0.7112], ["As", "4e", 0.3767, 0.643, 0.0085], ["O", "4e", 0.1753, 0.1977, 0.5116], ["O", "4e", 0.1785, 0.7276, 0.8163], ["O", "4e", 0.2149, 0.524, 0.9913], ["O", "4e", 0.4504, 0.5988, 0.7655]], "relaxed_in": "r²SCAN", "starting_structure": "a guess, made by putting other elements into another crystal's structure, and relaxing or resizing it with learned potentials"}, "values": {"sites": {"Sn": {"isomer_shift_mm_per_s": 3.44, "quadrupole_splitting_mm_per_s": 1.93, "Vzz_1e21_V_per_m2": -22.9, "asymmetry": 0.29, "Vzz_axis": "at 40° to its shortest bond (to O)"}}}, "ground_state": {"method": "r²SCAN", "program": "dft", "energy_above_hull_meV_per_atom": 93, "magnetic_order": "none"}, "notes_on_the_results": {"notes": ["By Löwdin's projections, Sn's valence shell holds 1.76 s and 1.36 p electrons, of which the p orbital along the axis of Vzz holds 0.61 electrons, and the two across it 0.37 each on average. These counts move charge from anions to cations, so they compare only between sites with like neighbours, and to about 0.03 electron. In our tests such counts followed large changes of a gradient, but not always those of about 10%. In a few test crystals an s electron was worth about +3.6 mm/s of shift, and a p electron −0.4."]}, "run_times": {"this_property": ["r²SCAN single point with electric field gradients (28 atoms, 90 k-points): 18 s on 16 vCPUs (AMD EPYC).", "r²SCAN single point (28 atoms, 90 k-points): 28 s on 16 vCPUs (AMD EPYC).", "Together these used 12 vCPU-minutes."]}}